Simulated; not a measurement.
{"formula": "VCrMn", "space_group": "I4mm", "property": "relaxed structure and formation energy", "method": {"name": "r²SCAN", "program": "dft", "known_error": "On magnetic metals in our tests, it missed measured formation enthalpies by 0.08 eV per atom and volumes by 2% on average. Its competing phases and elements may have used any of our builds. Put on one zero, their energies agreed within 0.13 meV per atom in nine of ten, but about one magnetic run in fifty ended in another state."}, "notes": ["A learned potential took the relaxation's first steps, and DFT finished it. No distortion of lower symmetry was looked for, except any that an order of spins or orbitals brings, so the crystal may be unstable against one.", "The hull is built from a list of measured and predicted phases of these elements, in the same method. Most of those were relaxed by a learned potential and then loosely by DFT, which in a few left the potential's cell as it was.", "In our tests the cohesive energies of 22 transition metals missed by 0.4 eV per atom on average, and a compound carries its elements' errors in proportion.", "The states at the Fermi level are averaged over about 0.1 eV.", "The formation energy is relative to bcc V, antiferromagnetic bcc Cr and antiferromagnetic δ-Mn (lower in r²SCAN than its usual form).", "Our list of phases has no other structure of this formula, so none was compared.", "r²SCAN puts the magnetic metals Cr, Fe and Co too low in energy beside many of their compounds, so one that has been made can seem unstable, most of all where that element is among its competing phases. In our tests, the formation energies of CoSb, Co₂P, Zr₂Co, HfCo₂, FeGe, FeSi and Cr₃Si lay about 0.1 to 0.2 eV per atom above measured ones, but those of Pt's alloys with Cr or Fe (CrPt₃, FePt, FePt₃ and Fe₃Pt) lay about as far below.", "r²SCAN can give a metal moments that are too large, or that the real one lacks, and can choose the wrong order.", "r²SCAN's large moments on V or Mn made several metals' volumes over 5% too large in our tests."], "structure": {"cell": {"a": 3, "c": 8.89}, "sites": [["V", "2a", 0, 0, 0], ["Cr", "2a", 0, 0, 0.3381], ["Mn", "2a", 0, 0, 0.6667]], "relaxed_in": "r²SCAN", "before_relaxation": {"source": "a calculated one from the Alexandria database", "space_group": "I4mm", "cell": {"a": 2.867, "c": 8.627}, "sites": [["V", "2a", 0, 0, 0], ["Cr", "2a", 0, 0, 0.3302], ["Mn", "2a", 0, 0, 0.6679]]}}, "values": {"formation_energy_eV_per_atom": -0.116, "energy_above_hull_meV_per_atom": 33, "cohesive_energy_eV_per_atom": 3.91, "band_gap_eV": 0.0, "states_at_fermi_level_per_eV_per_atom": 0.25, "unenhanced_sommerfeld_coefficient_mJ_per_K2_per_mol_of_atoms": 0.58, "density_g_per_cm3": 6.55, "volume_Å3_per_atom": 13.33, "magnetic_order": "antiferromagnetic", "kind_of_order_is_decided_in_this_method": true, "net_moment_μB_per_formula_unit": 0.0, "dimensions_of_bonding": 3, "is_polar": true, "nearest_neighbours_Å": {"V–Cr": 2.56, "V–Mn": 2.59}, "neighbours": {"V": "5 Cr (4 at 2.56 and 1 at 3.01 Å), 5 Mn (4 at 2.59 and 1 at 2.96 Å) and 4 V at 3.00 Å", "Cr": "5 V (4 at 2.56 and 1 at 3.01 Å), 5 Mn (4 at 2.61 and 1 at 2.92 Å) and 4 Cr at 3.00 Å", "Mn": "5 V (4 at 2.59 and 1 at 2.96 Å), 5 Cr (4 at 2.61 and 1 at 2.92 Å) and 4 Mn at 3.00 Å"}, "lowest_mixture_of_other_formulas": [{"formula": "VMn", "space_group": "Pm-3m", "share_of_atoms": 0.667, "formation_energy_eV_per_atom": -0.224, "structure_is_from": "the Materials Project"}, {"formula": "Cr", "share_of_atoms": 0.333}], "energy_above_that_mixture_meV_per_atom": 33}, "notes_on_the_results": {"notes": ["Its electrons could fill whole bands, but these overlap the next by at least 1.06 eV."]}, "run_times": {"relaxation_and_ground_state": ["The learned potential PET-OMat, first guess at the structure, which DFT may not use (3 atoms): 14 s on 4 vCPUs (AMD EPYC).", "r²SCAN single point, 5 runs (3 atoms, spin-polarised): from 19 s (243 k-points) to 1.9 min (1,125 k-points, light settings) on 4 vCPUs (Intel Xeon), summing to 5.7 min.", "r²SCAN relaxation, 2 runs (spin-polarised, 7 steps): 38 s (3 atoms, 972 k-points) and 44 s (6 atoms, 486 k-points) on 4 vCPUs (Intel Xeon).", "r²SCAN relaxation, 3 runs (spin-polarised): from 13 s (6 atoms, 1,024 k-points, 4 steps) to 46 s (3 atoms, 6,561 k-points, 7 steps) on 16 vCPUs (Intel Xeon), summing to 89 s.", "r²SCAN single point, 23 runs: from 8 s (3 atoms, 1,200 k-points, light settings) to 98 s (6 atoms, 588 k-points, spin-polarised, light settings) on 4 vCPUs (Intel Xeon), summing to 11 min.", "r²SCAN single point (12 atoms, 576 k-points, spin-polarised): 22 s on 16 vCPUs (Intel Xeon).", "r²SCAN single point with band energies (6 atoms, 1,152 k-points, bands at 247 k-points, spin-polarised): 28 s on 16 vCPUs (Intel Xeon).", "Together these used 1.8 vCPU-hours."]}}